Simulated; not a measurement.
{"formula": "Li2AgBr3", "space_group": "Imm2", "property": "refractive index and optical absorption", "method": {"name": "r²SCAN+rVV10 by independent particles, moved to HSE06's gap, without excitons, local fields, phonons or spin–orbit coupling", "program": "dft", "known_error": "In our tests on 54 crystals with direct gaps over 1.2 eV, it missed the refractive index measured below the gap by 3% on average, while Abbe numbers were about a quarter too high, and absorption near the edge was often only half the measured."}, "notes": ["The onsets rest on HSE06's gap, which is too narrow in such halides, and leave out excitons, which lower a real edge and so take back part of that error. In our tests on five, that gap lay from 1.5 eV under the measured edge of absorption to 0.3 above it.", "The remaining notes are on the crystal's structure and ground state.", "r²SCAN+rVV10 puts Cu's and Ag's filled d levels too high, so such a compound's gap is typically 1 to 2 eV too narrow, and can close."], "values": {"refractive_index_at_long_wavelengths": 1.77, "electronic_permittivity": 3.13, "refractive_index_at_589_nm": 1.8, "refractive_index_at_589_nm_by_polarisation": {"along a": 1.8, "along b": 1.81, "along c": 1.81}, "birefringence_at_long_wavelengths": 0.011, "birefringence_at_589_nm": 0.012, "abbe_number": 32, "onset_of_direct_absorption_at_1_per_μm_eV": 4.33, "onset_above_band_gap_eV": 0.14, "onset_of_direct_absorption_at_10_per_μm_eV": 5.33, "direct_absorption_at_589_nm_per_μm": 0, "efficiency_of_an_ideal_solar_cell_0.5_μm_thick_by_direct_absorption_percent": 0.0}, "structure": {"cell": {"a": 4.166, "b": 12.564, "c": 5.942}, "sites": [["Li", "4d", 0, 0.3314, 0], ["Ag", "2a", 0, 0, 0.0125], ["Br", "2b", 0, 0.5, 0.2227], ["Br", "4d", 0, 0.1765, 0.2655]], "relaxed_in": "r²SCAN+rVV10", "starting_structure": "a calculated one from the Alexandria database"}, "ground_state": {"method": "r²SCAN+rVV10", "program": "dft", "energy_above_hull_meV_per_atom": 35, "magnetic_order": "none"}, "notes_on_the_results": {"notes": ["Every transition is moved up by 0.90 eV, which makes the least direct gap 4.19 eV, as in HSE06. That is also its band gap.", "The transition across r²SCAN+rVV10's least direct gap, at Γ, is allowed: its Kane energy 2|p|²/m is 1.08 eV, as a mean over polarisations (3.2 along a, 0.00 along b and 0.00 along c).", "Some polarisation reaches 1 per μm at 4.21 eV, and at 4.51 eV all of them do, a spread of 0.30 eV. By axis, it is first reached at 4.21 eV along a, 4.42 eV along b and 4.51 eV along c.", "Up to 11 eV, the mean ε₂, smoothed by 0.1 eV, has peaks of 5.0 at 8.9 eV and 5.4 at 10.2 eV."]}, "run_times": {"this_property": ["HSE06 single point with band energies (6 atoms, 48 k-points, bands at 1 k-point): 6 s on 16 vCPUs (AMD EPYC).", "r²SCAN+rVV10 single point with independent-particle optics (6 atoms, 120 k-points, 60-point k-mesh for the optics, 52 bands, k·p interpolation between the k-points): 33 s on 4 vCPUs (AMD EPYC).", "r²SCAN+rVV10 single point with independent-particle optics (6 atoms, 120 k-points, 1 k-point for the optics, 13 empty bands): 21 s on 4 vCPUs (AMD EPYC).", "Together these used 5.2 vCPU-minutes."]}}